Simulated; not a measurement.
{"formula": "BaCu2F8", "space_group": "C2", "property": "surface energy and band edges", "of": {"face": "(0 0 1)", "termination": "F, with F at 1.29 Å beneath it as cut"}, "method": {"name": "r²SCAN on a slab, with HSE06 for the band edges that are marked so", "program": "dft", "known_error": "In our tests on ten faces, ionisation energies were on average 0.4 eV off in HSE06 and 0.8 in r²SCAN, and up to 1.1 and 1.7 too low (MgO), and seven faces' affinities 0.3 and 0.4 eV off on average, and up to 0.9 and 1.2; the surface energy is untested."}, "notes": ["The cut isn't flat, but goes round some atoms.", "The cut breaks 6.2 Ba–F (2.74 Å) and 6.2 Cu–F (2.28 Å) bonds per nm², for the two new faces together.", "The slab is bare and stoichiometric. A learned potential (PET-OMat) chose its cut and starting positions, from which r²SCAN relaxed it, with its middle held. A reconstruction may have been missed.", "The remaining notes are on the crystal's structure and ground state.", "In our tests on oxides and fluorides of Cu or Ag that is beyond divalent, the gap in r²SCAN was typically 45 to 65% narrower than HSE06's, which may itself be too wide."], "structure": {"cell": {"a": 12.422, "b": 5.166, "c": 5.544, "beta": 112.14}, "sites": [["Ba", "2a", 0, 0, 0], ["Cu", "4c", 0.2479, 0.0694, 0.7447], ["F", "4c", 0.1072, 0.1801, 0.6924], ["F", "4c", 0.1096, 0.4564, 0.1944], ["F", "4c", 0.1922, 0.9054, 0.4419], ["F", "4c", 0.1947, 0.7482, 0.9613]], "relaxed_in": "r²SCAN", "starting_structure": "a calculated one from the Alexandria database", "slab": {"atoms": 44, "thickness_A": 20.5, "surface_cell": {"a": 5.17, "b": 6.73, "gamma": 67.4}}}, "values": {"surface_energy_J_per_m2": 0.32, "ionisation_energy_eV": 9.24, "electron_affinity_eV": 7.98, "ionisation_energy_hse06_eV": 10.91, "electron_affinity_hse06_eV": 7.49, "gap_at_face_eV": 1.26, "tensile_surface_stress_averaged_over_directions_N_per_m": 0.4, "outer_atoms_move_out_from_slab_middle_A": {"F": -0.29}}, "ground_state": {"method": "r²SCAN", "program": "dft", "energy_above_hull_meV_per_atom": 64, "magnetic_order": "none"}, "run_times": {"this_property": ["The learned potential PET-OMat, first guess at the structure, which DFT may not use (11 atoms): 8 s on 4 vCPUs (Intel Xeon).", "The learned potential PET-OMat, screening and relaxations of candidate slabs, 4 runs (at most 128 atoms): from 60 s (1 face) to 6.2 min (14 faces) on 16 vCPUs, summing to 11 min.", "r²SCAN relaxation in a fixed cell, 4 runs (16 k-points, cell with vacuum): from 14 s (33 atoms, 6 steps) to 52 s (44 atoms, 5 steps) on 16 vCPUs, summing to 1.9 min.", "r²SCAN single point, 6 runs (cell with vacuum): from 9 s (33 atoms, 16 k-points) to 54 s (66 atoms, 9 k-points) on 16 vCPUs, summing to 2.5 min.", "r²SCAN single point, 6 runs: from 12 s (11 atoms, 72 k-points) to 32 s (33 atoms, 9 k-points, cell with vacuum) on 4 vCPUs (Intel Xeon), summing to 2.1 min.", "r²SCAN single point with band energies, 2 runs (16 k-points, bands at 26 k-points, cell with vacuum): 31 s (44 atoms) and 45 s (55 atoms) on 16 vCPUs (AMD EPYC).", "r²SCAN single point with band energies, 2 runs (11 atoms, bands at 1 k-point): 11 s (48 k-points) and 16 s (100 k-points) on 4 vCPUs (Intel Xeon).", "HSE06 single point with band energies (11 atoms, 100 k-points, bands at 4 k-points): 24 s on 16 vCPUs (AMD EPYC).", "HSE06 single point, 2 runs (33 atoms, 9 k-points, cell with vacuum): 62 s to 2.3 min each on 16 vCPUs (Intel Xeon).", "Together these used 5.6 vCPU-hours.", "These runs were for 4 cuts of its faces together."]}}